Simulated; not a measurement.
{"reaction": "[Fe(H₂O)₆]³⁺ + C₅H₇NO₄²⁻ ⇌ [Fe(C₅H₈NO₄)(OH)(H₂O)₃]⁺ + 2 H₂O", "what": "Binding of C₅H₇NO₄²⁻, to give Fe(III) with 1 × L-glutamate, at a net charge of +1", "ligand": {"name": "L-glutamate", "as_a_neutral_molecule": "C₅H₉NO₄", "SMILES_without_its_movable_protons,_and_with_its_donors_numbered": "[NH2:1][C@@H](CCC([O-:4])=[O:5])C([O-:2])=[O:3]"}, "about": "An equilibrium in water at 25 °C and infinite dilution, of the sort that decides what wet etches, cleans and polishes dissolve and keep in solution. A complex here has one central atom, and is given in its lowest form found, with whatever number of bound waters that has. Ions and ligands are crossed to fill series, so many of these species would really precipitate, polymerise or react further, or form too slowly to be seen, and none of that is considered.", "series": ["Binding of C₅H₇NO₄²⁻, to give M(III) with 1 × L-glutamate, at a net charge of +1", "Binding of L, with a charge of −2, to give Fe(III) with 1 × L, at a net charge of +1", "Binding of C₅H₇NO₄²⁻, to give Fe(III) with n × L-glutamate, at a net charge of +3 − 2n"], "method": {"solvent": "There are two models of the water, both inside a continuum. The fuller one gives each solute 12 explicit outer waters, beyond any that are bound to its centre. The other has no outer waters. The continuum has no hydrogen bonds, and hydrates small or highly charged ions too weakly, so without outer waters a reaction that neutralises charge is often too favourable by many powers of ten.", "structures": "The learned potential OrbMol-v2, with a cheap continuum and corrections from DFT, searched the number of bound waters, the donors, the protons' places, the shape and the conformation. The lowest forms were then relaxed in B3LYP-D4 by PySCF, in C-PCM water with SMD's radii, with def2-SVP on H to F, def2-TZVP on heavier atoms (less the main groups' f functions), and diffuse functions on N, chalcogens and halogens. They were ranked by their free energy in ωB97M-V, the main method, less 8 kJ/mol for each bound water, which is our estimate of its gain from outer waters. The lowest was given outer waters, as were any close second and any likely form with one or two more bound waters, which may last only among outer ones. The lowest of those was then taken, by that method and the potential's vibrations, or by DFT's own where those were in doubt. It's used in every method. The model with no outer waters uses the form from which that cluster was begun, which needn't be its own lowest. Except under its clusters, a species is described below as it is with no outer waters.", "outer_waters": "The learned potential searched about 250 arrangements of the outer waters on that form, and B3LYP-D4 relaxed the whole of the likeliest cluster in which the solute keeps its protons and ligands. Its vibrations are from one-sided differences of DFT's forces, less the potential's estimate of their anharmonic error. A solute X has the chemical potential of X(H₂O)₁₂, less that of (H₂O)₁₂ at a twelfth of the liquid's concentration. One minimum so stands for the liquid's many arrangements. Bound waters may come off as it relaxes, which leaves more than 12 outer ones, and those further ones are subtracted at water's own chemical potential. The solute's conformation isn't searched again among the waters, so it may keep an inner hydrogen bond that they would really open. A free ligand, or an ion with only water's ligands, usually has the mean of two or three independent searches. Any CCSD(T) value with outer waters is ωB97M-V's, plus what CCSD(T) changes in the reaction without them, in which each proton is for this counted as H₃O⁺ less H₂O. There is none if a species has another form among the waters.", "free_energies": "All methods share the terms for nuclear motion: a rigid rotor with B3LYP-D4's unscaled harmonic vibrations, from differences of its forces, with Grimme's free-rotor entropy for modes under about 100 cm⁻¹. Small imaginary wavenumbers, which waters' nearly free turns often give, count as real. The terms include the spin's multiplicity and the symmetry number, which for a complex and its clusters is that of its donors on the nearest ideal polyhedron, halved if it's chiral and its ligand isn't. A linear complex has the whole molecule's, if that is larger. Other forms, conformers and orbital degeneracy aren't counted. Solutes are at 1 mol/L, and water is the pure liquid.", "stand_ins": "So it searched again, with a closed-shell element standing in for the centre, for the forms of [Fe(C₅H₈NO₄)(OH)(H₂O)₃]⁺. DFT relaxed both results with the real element, and the second was taken if it was clearly lower or a new form.", "energies": "Final energies are single points by PySCF, in the def2-TZVPD basis with density fitting, in SMD's continuum of water at 25 °C, with SMD18's radii for Br and I and at least 2 Å for each metal. Elements past Kr have def2's scalar-relativistic core potentials, and there is no other relativity, no spin–orbit coupling and no counterpoise correction. The second continuum is C-PCM, with 1.2 times the van der Waals radii (1.32 Å for H, and at least 2.4 Å for metals) and no surface tensions. The values in a vacuum are on the same structures. There most ions with two or more negative charges don't bind their last electrons, which only the basis holds in. Open shells are unrestricted. Several fillings of the centre's open shell were tried where its levels lie close.", "water": "With outer waters, a water molecule's chemical potential is the step from (H₂O)₁₂ to (H₂O)₁₃, by the means of about 16 searches of each. Without them, it's that of one molecule in the continuum, at 55.34 mol/L.", "properties": "Charges, spins and Wiberg's bond orders are of ωB97M-V's orbitals in SMD, in intrinsic atomic orbitals that are built on the free atoms' Hartree–Fock orbitals. The frontier levels are that calculation's too, where the lowest empty one is often a diffuse state, and the dipole is about the centre of mass.", "tests": "Of 464 species that were searched again with twice the starts, 13 came out over 14 kJ/mol lower with outer waters, which is 2.5 powers of ten in a constant, and 13 as much higher. The largest fall was 25 kJ/mol. Of 925 searches of outer waters on ions that had several, 1 ended over 25 kJ/mol above their middle one, or the lower of two. Such a stray is left out, but wouldn't be noticed in a complex with a ligand, which nearly always has only one. In 189 reactions with no outer waters, ωB97M-V/def2-QZVPPD was 2.9 kJ/mol from the main method on average (4.2% of their free energies' mean size). In 189 reactions with no outer waters, ωB97M-V by Psi4 was 0.9 kJ/mol from the main method on average (1.3% of their free energies' mean size).", "runs": "The runs below include those on rival forms, whose warnings needn't apply to the forms that are used."}, "results": [{"model": "with 12 outer waters", "equation": "[Fe(H₂O)₆]³⁺ + C₅H₇NO₄²⁻ ⇌ [Fe(C₅H₈NO₄)(OH)(H₂O)₃]⁺ + 2 H₂O", "known_error": "Against 553 binding constants that were measured, or follow from measured constants, ωB97M-V's values with 12 outer waters were 2.5 powers of ten off on average (50% of their mean size), with a mean error of +1.8. The other methods' average misses were: PBE0-D3(BJ) 3.3, r²SCAN-D4 2.9, CCSD(T) 2.5 (on 131). Between like-charged cases that differ only in the ion or the ligand, the 2741 changes were off by 67% of their measured mean size, and 92% of the 1754 of a power of ten or more had the right sign. Within one oxidation state, the 2708 changes were off by 67% of their measured mean size, and 92% of the 1736 of a power of ten or more had the right sign. The check of ωB97M-V, whose marks were 2 powers of ten, 50% and 85%, was missed. For the 172 with a ligand that we class, like this one, as binding by two donors, the mean error was +2.3, with a standard deviation of 1.8. For the 22 with this case's charges, the mean error was +1.6, with a standard deviation of 1.7. For the 19 with this ion, the mean error was +2.4, with a standard deviation of 4.2. For the 4 with this ligand, the mean error was +2.7.", "scatter": "Independent searches of one solute's outer waters scatter by about 6 kJ/mol, which here is a standard deviation of about 1.3 in the value.", "log₁₀ K of binding": {"ωB97M-V": 12.3, "PBE0-D3(BJ)": 14.9, "r²SCAN-D4": 14.0}, "agreement": "The 3 methods agree in sign, and span 2.6, or 21% of ωB97M-V's value. They share the structures and the model of the water, whose errors aren't in that spread."}, {"model": "with no outer waters", "equation": "[Fe(H₂O)₆]³⁺ + C₅H₇NO₄²⁻ ⇌ [Fe(C₅H₈NO₄)(OH)(H₂O)₃]⁺ + 2 H₂O", "known_error": "Against 553 binding constants that were measured, or follow from measured constants, ωB97M-V's values with no outer waters were 9.3 powers of ten off on average (185% of their mean size), with a mean error of +9.3. The other methods' average misses were: PBE0-D3(BJ) 10.0, r²SCAN-D4 10.1, LC-ωPBE-D3(BJ) 10.4, CCSD(T) 9.1 (on 188). Between like-charged cases that differ only in the ion or the ligand, the 2741 changes were off by 121% of their measured mean size, and 93% of the 1754 of a power of ten or more had the right sign. Within one oxidation state, the 2708 changes were off by 120% of their measured mean size, and 93% of the 1736 of a power of ten or more had the right sign. The check of ωB97M-V, whose marks were 2 powers of ten, 50% and 85%, was missed. For the 172 with a ligand that we class, like this one, as binding by two donors, the mean error was +9.8, with a standard deviation of 4.6. For the 22 with this case's charges, the mean error was +14.4, with a standard deviation of 6.3. For the 19 with this ion, the mean error was +18.2, with a standard deviation of 9.7. For the 4 with this ligand, the mean error was +13.5.", "log₁₀ K of binding": {"ωB97M-V": 33.8, "PBE0-D3(BJ)": 35.6, "r²SCAN-D4": 35.9, "LC-ωPBE-D3(BJ)": 36.0}, "agreement": "The 4 methods agree in sign, and span 2.2, or 7% of ωB97M-V's value. They share the structures and the model of the water, whose errors aren't in that spread.", "in_another_continuum": {"ωB97M-V in C-PCM": 50.1}}], "free_energy's_parts_kJ_per_mol": {"ωB97M-V energy in a vacuum": -2581.7, "ωB97M-V SMD solvation": 2390.2, "B3LYP-D4 nuclear motion, with spin and symmetry": -1.4, "total with no outer waters": -193.0, "ωB97M-V change to the model with outer waters": 122.9, "total with 12 outer waters": -70.0}, "species": [{"species": "[Fe(H₂O)₆]³⁺", "spin": "sextet", "spins_tried": ["sextet"], "ωB97M-V_⟨S²⟩": 8.754, "coordination_number": 6, "shape": "octahedral", "bonds_to_the_centre": [{"donor": "H₂O", "B3LYP-D4_lengths_Å": [2.031, 2.032, 2.033, 2.034, 2.035, 2.036], "ωB97M-V_bond_orders": [0.27, 0.26, 0.27, 0.27, 0.27, 0.27]}], "ωB97M-V_charges_e": {"Fe": 2.03, "H₂O, on average": 0.16}, "ωB97M-V_spin_on_the_centre": 4.42, "most_positive_proton": {"on": "O", "ωB97M-V_charge_e": 0.46, "B3LYP-D4_bond_length_Å": 0.974}, "ωB97M-V_levels_eV": {"highest filled": -12.939, "lowest empty": -2.692}, "ωB97M-V_dipole_D": 3.85, "ωB97M-V_SMD_solvation_energy_kJ_per_mol": -1959.8, "B3LYP-D4_zero_point_energy_kJ_per_mol": 389.2, "symmetry_number": 24, "searched": {"relaxations by the learned potential": 264, "constitutions ranked by DFT": 7, "forms that DFT began to relax": 4}, "its_clusters_with_outer_waters": [{"hydrogen_bonds_given_to_the_outer_waters": 12, "hydrogen_bonds_taken_from_them": 2, "ωB97M-V_charge_on_them_e": 1.03, "B3LYP-D4_bonds_to_the_centre_Å": {"H₂O": [2.023, 2.024, 2.038, 2.044, 2.055, 2.057]}, "ωB97M-V_chemical_potential_less_that_with_no_outer_waters_kJ_per_mol": -102.1}, {"hydrogen_bonds_given_to_the_outer_waters": 12, "hydrogen_bonds_taken_from_them": 1, "ωB97M-V_charge_on_them_e": 1.04, "B3LYP-D4_bonds_to_the_centre_Å": {"H₂O": [2.01, 2.022, 2.025, 2.03, 2.066, 2.083]}, "ωB97M-V_chemical_potential_less_that_with_no_outer_waters_kJ_per_mol": -101.3}, {"hydrogen_bonds_given_to_the_outer_waters": 12, "hydrogen_bonds_taken_from_them": 1, "ωB97M-V_charge_on_them_e": 1.06, "B3LYP-D4_bonds_to_the_centre_Å": {"H₂O": [2.021, 2.022, 2.025, 2.046, 2.066, 2.074]}, "ωB97M-V_chemical_potential_less_that_with_no_outer_waters_kJ_per_mol": -102.6}]}, {"species": "C₅H₇NO₄²⁻", "spin": "singlet", "most_positive_proton": {"on": "N", "ωB97M-V_charge_e": 0.292, "B3LYP-D4_bond_length_Å": 1.022}, "ωB97M-V_most_negative_donor's_charge_e": -0.79, "ωB97M-V_levels_eV": {"highest filled": -8.97, "lowest empty": 1.193}, "ωB97M-V_dipole_D": 11.01, "ωB97M-V_SMD_solvation_energy_kJ_per_mol": -866.5, "B3LYP-D4_zero_point_energy_kJ_per_mol": 330.0, "symmetry_number": 1, "searched": {"relaxations by the learned potential": 220, "constitutions ranked by DFT": 1, "forms that DFT began to relax": 5}, "its_clusters_with_outer_waters": [{"hydrogen_bonds_given_to_the_outer_waters": 0, "hydrogen_bonds_taken_from_them": 9, "ωB97M-V_charge_on_them_e": -0.71, "ωB97M-V_chemical_potential_less_that_with_no_outer_waters_kJ_per_mol": -39.1}, {"hydrogen_bonds_given_to_the_outer_waters": 1, "hydrogen_bonds_taken_from_them": 10, "ωB97M-V_charge_on_them_e": -0.72, "ωB97M-V_chemical_potential_less_that_with_no_outer_waters_kJ_per_mol": -47.2}, {"hydrogen_bonds_given_to_the_outer_waters": 1, "hydrogen_bonds_taken_from_them": 10, "ωB97M-V_charge_on_them_e": -0.74, "ωB97M-V_chemical_potential_less_that_with_no_outer_waters_kJ_per_mol": -45.8}]}, {"species": "[Fe(C₅H₈NO₄)(OH)(H₂O)₃]⁺", "spin": "sextet", "spins_tried": ["sextet"], "ωB97M-V_⟨S²⟩": 8.757, "coordination_number": 6, "shape": "octahedral", "opposite_each_other": ["H₂O and H₂O", "H₂O and amine N of C₅H₈NO₄", "OH and carboxyl O (like atom 2) of C₅H₈NO₄"], "bonds_to_the_centre": [{"donor": "carboxyl O (like atom 2) of C₅H₈NO₄", "B3LYP-D4_lengths_Å": [2.016], "ωB97M-V_bond_orders": [0.27]}, {"donor": "amine N of C₅H₈NO₄", "B3LYP-D4_lengths_Å": [2.154], "ωB97M-V_bond_orders": [0.27]}, {"donor": "OH", "B3LYP-D4_lengths_Å": [1.852], "ωB97M-V_bond_orders": [0.62]}, {"donor": "H₂O", "B3LYP-D4_lengths_Å": [2.081, 2.135, 2.159], "ωB97M-V_bond_orders": [0.23, 0.19, 0.18]}], "ωB97M-V_charges_e": {"Fe": 1.89, "C₅H₈NO₄": -0.55, "H₂O, on average": 0.09, "OH": -0.6}, "ωB97M-V_spin_on_the_centre": 4.29, "the_ligands'_movable_protons_are_on": {"carboxyl O (like atom 4)": 1}, "most_positive_proton": {"on": "O", "ωB97M-V_charge_e": 0.442, "B3LYP-D4_bond_length_Å": 0.972}, "ωB97M-V_levels_eV": {"highest filled": -9.905, "lowest empty": -0.993}, "ωB97M-V_dipole_D": 11.33, "ωB97M-V_SMD_solvation_energy_kJ_per_mol": -374.5, "B3LYP-D4_zero_point_energy_kJ_per_mol": 602.5, "symmetry_number": 1, "searched": {"relaxations by the learned potential": 744, "constitutions ranked by DFT": 96, "forms that DFT began to relax": 24}, "other_forms": [{"form": "[Fe(C₅H₈NO₄)(OH)(H₂O)₃]⁺", "spin": "sextet", "shape": "octahedral", "donors": {"carboxyl O (like atom 4) of C₅H₈NO₄": 1, "carboxyl O (like atom 2) of C₅H₈NO₄": 1, "H₂O": 3, "OH": 1}, "the_ligands'_movable_protons_are_on": {"amine N": 1}, "free_energy_above_it_with_no_outer_waters_kJ_per_mol": {"ωB97M-V": 2.1, "PBE0-D3(BJ)": 3.2, "r²SCAN-D4": -8.7, "LC-ωPBE-D3(BJ)": 6.9}}, {"form": "[Fe(C₅H₈NO₄)(OH)(H₂O)₄]⁺", "spin": "sextet", "shape": "octahedral", "donors": {"carboxyl O (like atom 4) of C₅H₈NO₄": 1, "H₂O": 4, "OH": 1}, "the_ligands'_movable_protons_are_on": {"amine N": 1}, "free_energy_above_it_with_no_outer_waters_kJ_per_mol": {"ωB97M-V": 11.9, "PBE0-D3(BJ)": 10.2, "r²SCAN-D4": 0.2, "LC-ωPBE-D3(BJ)": 17.4}}], "B3LYP-D4_harmonic_wavenumbers_cm⁻¹": "40 61 73 77 82 102 116 132 136 138 146 156 167 175 187 194 220 232 255 264 295 326 338 346 388 413 439 451 467 482 519 545 568 577 587 598 606 615 627 662 739 782 823 876 905 920 959 996 1047 1093 1108 1144 1203 1226 1238 1307 1338 1362 1370 1386 1406 1433 1452 1574 1576 1586 1600 1652 1713 3072 3081 3086 3129 3142 3181 3486 3555 3689 3737 3740 3787 3800 3815 3817", "B3LYP-D4_atoms_Å": "Fe 0.000 0.000 0.000; N 0.157 0.845 -1.975; C -0.805 0.247 -2.929; C -0.152 -0.240 -4.230; C 0.941 -1.320 -4.093; C 0.430 -2.657 -3.629; O -0.162 -3.365 -4.583; O 0.529 -3.080 -2.482; C -1.657 -0.831 -2.230; O -1.472 -0.984 -0.964; O -2.484 -1.472 -2.888; H 0.011 1.853 -1.899; H 1.126 0.720 -2.278; H -1.530 1.026 -3.208; H -0.947 -0.596 -4.901; H 0.308 0.632 -4.719; H 1.401 -1.461 -5.082; H 1.730 -1.004 -3.396; O -0.610 -1.123 1.710; O 1.335 -1.524 -0.474; O 1.294 1.041 0.820; O -1.515 1.475 0.436; H 2.256 -1.250 -0.615; H 1.180 1.996 0.941; H -2.425 1.139 0.387; H -0.554 -0.661 2.563; H -1.505 -1.500 1.666; H -1.438 1.912 1.301; H -0.504 -4.203 -4.216; H 1.080 -2.104 -1.247", "forms_compared_with_outer_waters": {"about": "Each is from its own search, and as DFT left it. Their free energies are by ωB97M-V and the learned potential's vibrations, and are unsure by about 10 kJ/mol. ", "forms": [{"form": "[Fe(C₅H₈NO₄)(OH)(H₂O)₃]⁺", "spin": "sextet", "shape": "octahedral", "donors": {"amine N of C₅H₈NO₄": 1, "carboxyl O (like atom 2) of C₅H₈NO₄": 1, "H₂O": 3, "OH": 1}, "the_ligands'_movable_protons_are_on": {"carboxyl O (like atom 4)": 1}, "free_energy_kJ_per_mol": 0}, {"form": "[Fe(C₅H₈NO₄)(OH)(H₂O)₄]⁺", "spin": "sextet", "shape": "octahedral", "donors": {"carboxyl O (like atom 4) of C₅H₈NO₄": 1, "H₂O": 4, "OH": 1}, "the_ligands'_movable_protons_are_on": {"amine N": 1}, "free_energy_kJ_per_mol": 16}, {"form": "[Fe(C₅H₈NO₄)(OH)(H₂O)₃]⁺", "spin": "sextet", "shape": "octahedral", "donors": {"carboxyl O (like atom 4) of C₅H₈NO₄": 1, "carboxyl O (like atom 2) of C₅H₈NO₄": 1, "H₂O": 3, "OH": 1}, "the_ligands'_movable_protons_are_on": {"amine N": 1}, "free_energy_kJ_per_mol": 26}]}, "its_clusters_with_outer_waters": [{"hydrogen_bonds_given_to_the_outer_waters": 8, "hydrogen_bonds_taken_from_them": 5, "ωB97M-V_charge_on_them_e": 0.29, "B3LYP-D4_bonds_to_the_centre_Å": {"carboxyl O (like atom 2) of C₅H₈NO₄": [2.063], "amine N of C₅H₈NO₄": [2.161], "OH": [1.897], "H₂O": [2.07, 2.078, 2.112]}, "ωB97M-V_chemical_potential_less_that_with_no_outer_waters_kJ_per_mol": -41.2}], "the_first_cluster's_B3LYP-D4_atoms_Å": "Fe 0.000 0.000 0.000; N 0.436 0.793 -1.963; C -0.499 0.331 -3.003; C 0.187 -0.101 -4.311; C 1.224 -1.237 -4.200; C 0.645 -2.556 -3.752; O -0.049 -3.192 -4.661; O 0.804 -2.992 -2.606; C -1.445 -0.742 -2.441; O -1.333 -1.028 -1.193; O -2.278 -1.259 -3.201; H 0.479 1.819 -1.931; H 1.389 0.471 -2.142; H -1.163 1.173 -3.252; H -0.594 -0.377 -5.033; H 0.703 0.780 -4.722; H 1.669 -1.382 -5.196; H 2.034 -0.970 -3.508; O -0.689 -0.966 1.696; O 1.343 -1.584 -0.384; O 1.416 0.978 0.797; O -1.506 1.400 0.301; H 2.270 -1.238 -0.430; H 1.323 1.955 0.854; H -1.776 2.022 -0.434; H -0.566 -0.446 2.533; H -1.621 -1.327 1.724; H -1.414 1.946 1.125; H -0.567 -4.001 -4.281; H 1.179 -2.075 -1.232; O -0.342 -5.147 -1.233; H -1.072 -4.633 -0.819; H 0.187 -4.451 -1.675; O -1.089 2.783 2.582; H -1.804 3.262 3.027; H -0.818 2.046 3.187; O -3.615 -3.591 -2.897; H -4.521 -3.534 -3.236; H -3.215 -2.691 -3.011; O 0.474 3.778 -1.621; H 0.882 4.533 -2.069; H 0.691 3.874 -0.662; O -0.230 0.562 3.884; H 0.763 0.518 3.837; H -0.483 0.260 4.769; O -3.121 -2.058 1.833; H -3.037 -2.645 1.040; H -3.834 -1.438 1.616; O 2.361 0.364 3.238; H 2.082 0.576 2.306; H 2.963 1.079 3.494; O 0.973 3.724 1.068; H 1.605 4.286 1.539; H 0.229 3.555 1.695; O -2.405 -3.442 -0.386; H -1.980 -2.601 -0.681; H -3.027 -3.640 -1.119; O -1.495 -5.125 -3.770; H -1.120 -5.337 -2.883; H -2.337 -4.656 -3.556; O 3.640 -0.127 -0.246; H 3.888 0.271 -1.094; H 2.942 0.470 0.130; O -2.143 3.089 -1.656; H -2.714 3.808 -1.346; H -1.238 3.485 -1.730"}], "run_times": ["a search by a learned potential (OrbMol-v2, with a cheap continuum), with single points by B3LYP-D4 in C-PCM water in PySCF, 2 runs (3 to 22 atoms): 18 to 140 s each on 8 vCPUs (AMD EPYC, Intel Xeon).", "relaxation of the likeliest forms by B3LYP-D4 in C-PCM water, in PySCF, 2 runs (17 to 22 atoms): 288 to 554 s each on 8 vCPUs (AMD EPYC).", "a search by a learned potential (OrbMol-v2, with a cheap continuum), with single points and forces by B3LYP-D4 in C-PCM water in PySCF (22 atoms): 166 s on 8 vCPUs (AMD EPYC).", "relaxation of the likeliest forms by B3LYP-D4 in C-PCM water, in PySCF (3 atoms): 17 s on 4 vCPUs (AMD EPYC).", "vibrations by B3LYP-D4 in C-PCM water, in PySCF (3 atoms): 5 s on 4 vCPUs (AMD EPYC).", "def2-TZVPD single points in PySCF, in four functionals in SMD water, and in ωB97M-V also in C-PCM and a vacuum, 8 runs (3 to 22 atoms): 11 to 854 s each on 4 vCPUs (AMD EPYC).", "vibrations by B3LYP-D4 in C-PCM water, in PySCF, 2 runs (17 to 19 atoms): 266 to 302 s each on 16 vCPUs (AMD EPYC).", "a search of outer waters by a learned potential (OrbMol-v2, with a cheap continuum), 9 runs (53 to 69 atoms): 602 to 1,569 s each on 32 vCPUs (AMD EPYC, Intel Xeon).", "relaxation with outer waters by B3LYP-D4 in C-PCM water, in PySCF, 6 runs (53 to 55 atoms): 729 to 1,444 s each on 16 vCPUs (AMD EPYC, Intel Xeon).", "vibrations with outer waters by B3LYP-D4 in C-PCM water, in PySCF, 21 runs (53 to 66 atoms): 1,480 to 4,297 s each on 32 vCPUs (AMD EPYC, Intel Xeon).", "def2-TZVPD single points in PySCF, in three functionals in SMD water, 6 runs (53 to 55 atoms): 1,030 to 1,897 s each on 16 vCPUs (AMD EPYC, Intel Xeon).", "a search by a learned potential (OrbMol-v2, with a cheap continuum), with single points by B3LYP-D4 in C-PCM water in PySCF (17 atoms): 163 s on 16 vCPUs (AMD EPYC).", "a search by a learned potential (OrbMol-v2, with a cheap continuum), with single points and forces by B3LYP-D4 in C-PCM water in PySCF, 2 runs (33 atoms): 2,095 to 3,838 s each on 16 vCPUs (AMD EPYC, Intel Xeon).", "relaxation of the likeliest forms by B3LYP-D4 in C-PCM water, in PySCF, 3 runs (30 to 33 atoms): 1,401 to 2,414 s each on 16 vCPUs (AMD EPYC, Intel Xeon).", "a search by a learned potential (OrbMol-v2, with a cheap continuum and a closed-shell stand-in for the centre), with single points and forces by B3LYP-D4 in C-PCM water in PySCF (33 atoms): 2,022 s on 16 vCPUs (AMD EPYC).", "def2-TZVPD single points in PySCF, in four functionals in SMD water, and in ωB97M-V also in C-PCM and a vacuum, 9 runs (27 to 33 atoms): 1,214 to 2,244 s each on 8 vCPUs (AMD EPYC, Intel Xeon).", "vibrations by B3LYP-D4 in C-PCM water, in PySCF, 3 runs (30 to 33 atoms): 1,214 to 1,761 s each on 32 vCPUs (Intel Xeon).", "relaxation with outer waters by B3LYP-D4 in C-PCM water, in PySCF, 3 runs (66 to 69 atoms): 1,640 to 2,494 s each on 32 vCPUs (AMD EPYC, Intel Xeon).", "def2-TZVPD single points in PySCF, in three functionals in SMD water, 2 runs (66 atoms): 1,849 to 2,201 s each on 32 vCPUs (AMD EPYC).", "def2-TZVPD single points in PySCF, in three functionals in SMD water (69 atoms): 1,061 s on 60 vCPUs (AMD EPYC)."]}